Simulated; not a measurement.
{"formula": "Cu2ZrSe3", "space_group": "C2/m", "property": "band gap under pressure", "method": {"name": "r²SCAN, from cells of slightly less and more volume with the shape and atoms relaxed, at 0 K", "program": "dft", "known_error": "In our tests of r²SCAN on nine mostly stiff crystals without moments, the gap's dE/d ln V was on average 1.0 eV from the measured one and its dE/dP 7 meV per GPa, though a soft crystal's error per GPa can be many times that."}, "notes": ["The remaining notes are on the crystal's structure and ground state.", "r²SCAN puts Cu's and Ag's filled d levels too high, so such a compound's gap is typically 0.6 to 1.1 eV too narrow, and can close."], "caution": "Some of these results are doubtful; see the notes after them.", "values": {"gap_slope_with_pressure_meV_per_GPa": -43.6, "gap_slope_with_log_volume_eV": 2.11, "least_direct_gap_slope_with_log_volume_eV": 0.93, "hydrostatic_bulk_modulus_GPa": 48.5}, "structure": {"cell": {"a": 19.284, "b": 3.878, "c": 6.869, "beta": 97.23}, "sites": [["Cu", "4i", 0.0459, 0, 0.1596], ["Cu", "4i", 0.2899, 0, 0.5619], ["Zr", "4i", 0.3527, 0, 0.9558], ["Se", "4i", 0.0826, 0, 0.8311], ["Se", "4i", 0.2459, 0, 0.2188], ["Se", "4i", 0.4153, 0, 0.6468]], "relaxed_in": "r²SCAN", "starting_structure": "a calculated one, made by putting other elements into a structure from the Materials Project or the Crystallography Open Database and relaxing it with the learned potential PET-OMat"}, "ground_state": {"method": "r²SCAN", "program": "dft", "energy_above_hull_meV_per_atom": 0, "band_gap_eV": 0.55, "magnetic_order": "none"}, "notes_on_the_results": {"notes": ["With 2% less and more volume (steps of 0.02 in ln V), and the shape and atoms relaxed, the pressure changes by +1.03 and −0.91 GPa, which is a bulk modulus of 48.5 GPa. Each 1% of volume changes a by 0.32%, b by 0.23% and c by 0.50%, and the angles too.", "The r²SCAN gap changes by −41 meV when squeezed and by +43 meV when stretched, so dE/d ln V is 2.11 eV and dE/dP is −43.6 meV per GPa.", "The least direct gap changes by −17 meV when squeezed and by +20 meV when stretched, so its dE/d ln V is 0.93 eV and its dE/dP is −19.1 meV per GPa.", "A slope of under 1 eV in the volume is within the method's error, so even its sign is unsure."]}, "run_times": {"this_property": ["r²SCAN relaxation in a fixed cell, 7 runs (12 atoms, 160 k-points): from 17 s (3 steps) to 31 s (6 steps) on 16 vCPUs, summing to 2.8 min.", "r²SCAN single point with band energies, 3 runs (12 atoms, bands at 47 k-points): from 8 s (96 k-points) to 13 s (135 k-points) on 16 vCPUs (AMD EPYC), summing to 33 s.", "Together these used 53 vCPU-minutes."]}}